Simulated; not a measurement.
{"material": "amorphous SiO₂/largely crystalline HfO₂ with an oxide layer of 75% Ta and 25% Y", "family": "dipole layers between amorphous silica and largely crystalline hafnia", "design": {"dopant": "Ta", "codopant": "Y", "share": 25}, "added_cations_1e14_per_cm2": {"Ta": 5.44, "Y": 1.81}, "method": "Learned potentials made this structure. NEP89 quenched the two films, and PET-MAD relaxed them, and then, with every mass set to 25 u, melted the middle of the stack at 5000 K, held it at 3200 K for 4.5 ps, cooled it to 1400 K in 9 ps and then to 100 K, and relaxed it. r²SCAN at 500 eV (PAW, Γ point, dipole correction) then relaxed it for up to 12 steps, towards 0.12 eV/Å. Atoms tagged 0 stayed where the potentials put them, and those tagged 2 moved as one body. The undoped stacks' and crystalline oxides' values were calculated beforehand in the DFT code, with the same PAW files. A threshold shift is the vacuum step of a blank, which is the same stack with a layer of HfO₂, less this stack's.", "check_against_measurements": "This method missed its check: for six elements, differences between mean shifts were 0.32 V off, where 0.25 was allowed and predicting no change gives 0.44. That supports a large change's direction, and not its size. The other quantities are unchecked. Measured with Y alone, in other stacks: −0.14 V for 0.1 nm of its oxide, and −0.22 V for 0.7 nm (Zheng et al., IEEE Transactions on Electron Devices, 2022).", "limits": "There is no silicon channel, gate metal or fixed charge, and the layer was put at the interface by hand. The potentials have no explicit long-range electrostatics. PET-MAD's energies favour large dipoles more than r²SCAN's do, so it probably exaggerates differences between layers. The slab's free faces can set its gap. The melt's height is fixed by an assumed volume for each oxide, which the added thickness mostly repeats.", "note": "This is one small glass. Its step scatters from glass to glass by 0.6 to 1.2 V, depending on the layer, so only the mean of many is a prediction. A state's shares are as the DFT code divides it among the atoms, and another division would give other shares.", "zero_of_the_shifts": "The blank only adds HfO₂ to HfO₂, which should shift nothing, yet its vacuum step lies 0.26 ± 0.05 V from that of the stack with no layer, for an unknown cause. So the zero of these shifts is unsure by about that much, and those from the blank were mostly more negative than the measured ones. This layer's mean shift is negative from the blank and positive from the stack with no layer, so the calculation doesn't show which way it moves a threshold.", "threshold_shift_of_all_cells_V": {"mean": -0.207, "standard_error": 0.069, "cells": 126, "mean_from_the_stack_with_no_layer": 0.056}, "r2SCAN": {"vacuum_step_hafnia_less_silica_eV": -1.246, "slab_gap_eV": 4.202, "highest_filled_state_shares": {"O": 0.96, "Si": 0.0, "Hf": 0.02, "Ta": 0.01, "Y": 0.0}, "lowest_empty_state_shares": {"O": 0.37, "Si": 0.0, "Hf": 0.22, "Ta": 0.41, "Y": 0.0}, "threshold_shift_V": -0.15, "largest_force_left_eV_per_angstrom": 0.119, "dopants": {"Ta": {"effective_coordination_number": 5.12, "oxygen_bond_angstrom": 1.956, "share_of_its_oxygens_on_Si": 0.11, "share_of_its_oxygens_on_Hf": 0.67}, "Y": {"effective_coordination_number": 4.98, "oxygen_bond_angstrom": 2.272, "share_of_its_oxygens_on_Si": 0.0, "share_of_its_oxygens_on_Hf": 0.8}}, "Si_O_Si_bridges": 46, "oxygens_on_one_Si": 4, "O_O_bonds": 0}, "structure_from_the_learned_potentials": {"cell_angstrom": [10.5, 10.5, 30.0], "elements": "O O Si O Si O O O O O Si Si O O O O O O O Si O O Si O O O O O Si O O O O Si O Si O Si O O Si O O O Si O O O Si O Si Si Si Si Si O O O O O O O O O Si Si Si Si O Si O Si O O O Hf O O O O O O O Hf Hf O O O O O Hf Hf O O O O O O Hf Hf O O Hf O Hf O O Hf Hf O Hf Hf O O Hf O Hf O O Hf O O O O O O Hf O Hf O O Hf O O O Hf O Hf Hf O O Hf Hf O O Ta O Y O O O Y O O O Ta O O Ta Ta Ta O O O Ta O O O O O", "tags": "11101100100001111100010011001010101110101001101101000000001100000111111121221212111222211121221111211111122112211222122221212222112211121122211211111111111111111111111111", "positions_angstrom": [[1.766, 3.6, 12.415], [10.178, 4.694, 9.692], [1.404, 0.682, 9.581], [2.556, 7.418, 8.915], [0.722, 3.324, 13.635], [7.254, 1.851, 13.309], [2.048, 0.667, 8.088], [3.734, 3.728, 6.154], [1.347, 9.617, 10.036], [0.396, 8.59, 7.87], [4.088, 7.032, 8.564], [5.14, 9.681, 7.035], [4.251, 5.845, 7.477], [3.92, 6.841, 17.394], [3.953, 9.993, 11.343], [8.195, 4.124, 12.53], [0.086, 7.364, 9.984], [0.698, 5.812, 11.837], [7.866, 5.01, 7.765], [4.957, 4.532, 6.839], [5.914, 10.472, 8.237], [8.276, 10.458, 9.436], [1.022, 4.642, 8.728], [4.654, 8.32, 7.775], [4.591, 1.674, 12.529], [6.299, 9.004, 10.407], [7.579, 8.41, 8.066], [7.849, 2.363, 8.505], [8.488, 2.539, 12.547], [9.134, 9.117, 5.993], [9.955, 2.385, 13.232], [1.551, 3.405, 7.816], [7.097, 4.248, 10.124], [1.189, 8.236, 9.218], [6.125, 10.051, 12.844], [10.079, 6.026, 10.68], [4.921, 7.802, 12.311], [7.139, 3.821, 8.585], [3.409, 5.639, 11.996], [9.204, 5.132, 5.622], [2.038, 4.942, 11.53], [6.347, 9.361, 5.96], [3.873, 10.435, 6.362], [2.175, 4.774, 9.893], [5.335, 9.234, 11.694], [7.524, 7.031, 5.879], [6.073, 5.577, 12.038], [10.435, 1.405, 9.402], [2.306, 0.413, 6.504], [2.318, 1.371, 10.77], [7.704, 5.474, 6.217], [7.001, 9.549, 9.06], [0.225, 5.644, 6.01], [2.143, 3.384, 6.274], [7.676, 8.526, 6.44], [5.615, 3.677, 8.056], [6.231, 4.824, 5.81], [2.024, 1.841, 5.771], [4.814, 6.611, 9.941], [8.533, 1.976, 11.051], [0.423, 7.21, 5.554], [0.58, 5.734, 7.604], [1.295, 9.807, 5.839], [1.266, 4.502, 5.445], [0.193, 8.676, 6.279], [4.77, 6.381, 11.559], [7.463, 5.061, 11.451], [8.802, 1.472, 9.553], [8.552, 6.23, 11.14], [5.845, 1.065, 13.419], [0.132, 10.25, 15.202], [3.254, 0.812, 12.022], [9.169, 6.846, 22.72], [10.221, 3.87, 16.73], [7.419, 9.599, 24.494], [5.672, 8.31, 24.114], [3.881, 8.17, 21.025], [2.173, 4.326, 22.53], [1.318, 8.186, 17.622], [3.923, 1.916, 24.552], [5.311, 5.864, 15.018], [6.556, 3.386, 17.908], [5.099, 8.728, 16.089], [9.175, 3.068, 24.118], [0.42, 0.482, 23.019], [5.677, 4.318, 22.533], [0.425, 1.916, 24.547], [5.513, 5.405, 19.007], [0.651, 8.233, 20.272], [5.551, 0.324, 18.472], [9.17, 8.311, 24.112], [9.324, 9.457, 20.354], [3.916, 9.6, 24.488], [7.42, 7.159, 24.54], [2.194, 0.6, 19.235], [0.353, 0.253, 20.888], [3.914, 5.332, 20.941], [2.406, 0.534, 13.387], [7.421, 5.727, 23.014], [6.524, 7.275, 15.432], [7.448, 10.251, 20.77], [2.19, 5.943, 19.174], [5.547, 9.623, 20.373], [7.489, 3.046, 20.697], [2.322, 9.457, 20.453], [3.918, 7.161, 24.54], [3.921, 4.356, 24.486], [2.077, 4.308, 20.398], [0.401, 1.496, 19.086], [0.416, 9.602, 24.484], [3.919, 5.73, 23.014], [7.418, 6.48, 18.987], [4.089, 2.934, 19.906], [7.425, 1.914, 24.555], [3.921, 0.482, 23.026], [0.422, 4.357, 24.481], [4.105, 6.883, 19.467], [5.675, 9.569, 22.535], [2.172, 6.849, 22.716], [5.675, 3.065, 24.12], [2.174, 1.597, 22.732], [3.571, 8.915, 18.813], [5.67, 6.843, 22.724], [7.633, 9.076, 16.183], [2.168, 9.572, 22.53], [9.173, 4.322, 22.53], [2.174, 3.068, 24.116], [5.674, 1.593, 22.738], [3.825, 1.438, 18.478], [0.281, 2.952, 20.714], [9.172, 1.597, 22.734], [7.422, 0.48, 23.027], [0.332, 5.462, 20.823], [3.632, 2.763, 17.024], [6.054, 7.888, 19.506], [2.17, 8.313, 24.109], [7.864, 1.251, 16.6], [6.205, 10.426, 16.516], [0.42, 5.732, 23.008], [7.425, 4.355, 24.488], [9.165, 9.572, 22.534], [5.705, 3.989, 20.436], [0.33, 6.753, 18.88], [0.421, 7.161, 24.536], [1.627, 3.273, 18.684], [9.384, 5.436, 15.469], [5.508, 0.962, 14.985], [9.734, 9.071, 16.769], [0.154, 4.74, 14.235], [8.008, 4.143, 15.658], [9.986, 6.644, 16.818], [4.725, 4.819, 16.733], [9.699, 10.391, 18.605], [8.334, 6.696, 14.576], [1.536, 2.539, 14.829], [8.176, 2.948, 17.183], [7.025, 6.352, 17.066], [3.285, 0.094, 16.77], [3.161, 8.547, 16.874], [1.608, 3.387, 16.709], [1.835, 0.363, 15.267], [4.003, 0.306, 20.908], [7.468, 5.537, 20.862], [9.155, 5.229, 18.952], [9.137, 3.973, 20.453], [9.168, 2.646, 18.838], [2.461, 4.912, 16.252], [1.072, 1.391, 17.006], [2.359, 8.969, 15.204], [8.921, 7.879, 19.084]]}, "structure_after_r2SCAN": {"cell_angstrom": [10.5, 10.5, 30.0], "elements": "O O Si O Si O O O O O Si Si O O O O O O O Si O O Si O O O O O Si O O O O Si O Si O Si O O Si O O O Si O O O Si O Si Si Si Si Si O O O O O O O O O Si Si Si Si O Si O Si O O O Hf O O O O O O O Hf Hf O O O O O Hf Hf O O O O O O Hf Hf O O Hf O Hf O O Hf Hf O Hf Hf O O Hf O Hf O O Hf O O O O O O Hf O Hf O O Hf O O O Hf O Hf Hf O O Hf Hf O O Ta O Y O O O Y O O O Ta O O Ta Ta Ta O O O Ta O O O O O", "tags": "11101100100001111100010011001010101110101001101101000000001100000111111121221212111222211121221111211111122112211222122221212222112211121122211211111111111111111111111111", "positions_angstrom": [[1.733, 3.547, 12.318], [10.186, 4.678, 9.699], [1.381, 0.679, 9.562], [2.556, 7.418, 8.915], [0.667, 3.225, 13.504], [7.174, 1.853, 13.281], [2.048, 0.667, 8.088], [3.734, 3.728, 6.154], [1.329, 9.62, 10.033], [0.396, 8.59, 7.87], [4.088, 7.032, 8.564], [5.14, 9.681, 7.035], [4.251, 5.845, 7.477], [3.816, 6.676, 17.188], [3.964, 9.986, 11.225], [8.18, 4.095, 12.51], [0.09, 7.358, 9.977], [0.718, 5.811, 11.823], [7.866, 5.01, 7.765], [4.957, 4.532, 6.839], [5.914, 10.472, 8.237], [8.288, 10.441, 9.409], [1.022, 4.642, 8.728], [4.654, 8.32, 7.775], [4.536, 1.658, 12.467], [6.314, 8.966, 10.392], [7.579, 8.41, 8.066], [7.849, 2.363, 8.505], [8.418, 2.5, 12.504], [9.134, 9.117, 5.993], [9.906, 2.279, 13.114], [1.551, 3.405, 7.816], [7.085, 4.257, 10.119], [1.189, 8.236, 9.218], [6.093, 10.045, 12.791], [10.092, 6.023, 10.674], [4.877, 7.802, 12.285], [7.139, 3.821, 8.585], [3.42, 5.592, 11.997], [9.204, 5.132, 5.622], [2.041, 4.926, 11.508], [6.347, 9.361, 5.96], [3.873, 10.435, 6.362], [2.186, 4.79, 9.873], [5.319, 9.218, 11.643], [7.524, 7.031, 5.879], [6.095, 5.611, 12.034], [10.418, 1.414, 9.405], [2.306, 0.413, 6.504], [2.31, 1.38, 10.715], [7.704, 5.474, 6.217], [7.001, 9.549, 9.06], [0.225, 5.644, 6.01], [2.143, 3.384, 6.274], [7.676, 8.526, 6.44], [5.615, 3.677, 8.056], [6.231, 4.824, 5.81], [2.024, 1.841, 5.771], [4.806, 6.596, 9.94], [8.424, 1.938, 11.016], [0.423, 7.21, 5.554], [0.58, 5.734, 7.604], [1.295, 9.807, 5.839], [1.266, 4.502, 5.445], [0.193, 8.676, 6.279], [4.762, 6.363, 11.556], [7.47, 5.066, 11.442], [8.785, 1.459, 9.536], [8.568, 6.219, 11.138], [5.776, 1.047, 13.364], [0.029, 10.094, 15.012], [3.232, 0.77, 11.936], [9.06, 6.631, 22.496], [10.104, 3.693, 16.547], [7.311, 9.383, 24.27], [5.564, 8.094, 23.89], [3.757, 7.977, 20.816], [2.065, 4.111, 22.307], [1.235, 8.011, 17.468], [3.815, 1.701, 24.329], [5.195, 5.758, 14.804], [6.487, 3.203, 17.871], [5.004, 8.594, 15.908], [9.067, 2.852, 23.895], [0.312, 0.267, 22.796], [5.569, 4.102, 22.31], [0.316, 1.701, 24.324], [5.396, 5.231, 18.777], [0.53, 8.035, 20.082], [5.451, 0.165, 18.286], [9.062, 8.095, 23.889], [9.206, 9.26, 20.132], [3.808, 9.385, 24.264], [7.312, 6.943, 24.317], [2.085, 0.41, 19.027], [0.239, 0.052, 20.67], [3.828, 5.145, 20.723], [2.365, 0.412, 13.257], [7.312, 5.512, 22.79], [6.415, 7.158, 15.222], [7.341, 10.053, 20.551], [2.093, 5.742, 18.973], [5.434, 9.432, 20.154], [7.395, 2.834, 20.534], [2.209, 9.261, 20.234], [3.81, 6.945, 24.316], [3.813, 4.14, 24.262], [2.005, 4.101, 20.189], [0.294, 1.298, 18.901], [0.308, 9.386, 24.261], [3.811, 5.514, 22.79], [7.299, 6.287, 18.772], [3.949, 2.762, 19.718], [7.317, 1.699, 24.331], [3.813, 0.267, 22.802], [0.314, 4.142, 24.258], [4.003, 6.697, 19.259], [5.566, 9.353, 22.312], [2.063, 6.633, 22.492], [5.567, 2.849, 23.897], [2.066, 1.381, 22.508], [3.504, 8.756, 18.616], [5.562, 6.627, 22.5], [7.541, 8.93, 16.0], [2.06, 9.357, 22.306], [9.065, 4.106, 22.307], [2.066, 2.853, 23.892], [5.566, 1.378, 22.515], [3.71, 1.263, 18.284], [0.182, 2.742, 20.533], [9.063, 1.381, 22.511], [7.314, 0.264, 22.803], [0.217, 5.256, 20.595], [3.531, 2.63, 16.865], [5.956, 7.699, 19.308], [2.062, 8.097, 23.886], [7.758, 1.114, 16.427], [6.124, 10.271, 16.363], [0.312, 5.516, 22.785], [7.317, 4.139, 24.265], [9.057, 9.356, 22.31], [5.622, 3.791, 20.194], [0.229, 6.552, 18.708], [0.313, 6.946, 24.312], [1.501, 3.09, 18.496], [9.257, 5.287, 15.307], [5.399, 0.903, 14.915], [9.643, 8.872, 16.566], [0.072, 4.62, 14.107], [7.854, 4.021, 15.545], [9.896, 6.472, 16.648], [4.624, 4.688, 16.51], [9.604, 10.191, 18.386], [8.243, 6.564, 14.404], [1.473, 2.407, 14.67], [8.071, 2.795, 17.036], [6.902, 6.22, 16.852], [3.167, -0.06, 16.592], [3.062, 8.39, 16.688], [1.514, 3.246, 16.536], [1.724, 0.219, 15.112], [3.886, 0.11, 20.692], [7.332, 5.323, 20.637], [9.022, 5.018, 18.736], [9.035, 3.765, 20.252], [9.07, 2.44, 18.665], [2.363, 4.76, 16.043], [0.986, 1.232, 16.809], [2.25, 8.811, 15.038], [8.808, 7.678, 18.883]]}, "run_times": ["melt and quench of 2 cells with the learned potential PET-MAD, 64 runs (170 atoms): 2,291 to 6,774 s each on 4 vCPUs (AMD EPYC, Intel Xeon).", "r²SCAN relaxation, 128 runs (170 atoms): 118 to 1,296 s each on 16 vCPUs (AMD EPYC, Intel Xeon).", "HSE06 single point, 4 runs (170 atoms): 442 to 1,157 s each on 16 vCPUs (AMD EPYC)."]}